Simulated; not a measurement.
{"formula": "GeTeSe", "space_group": "P1", "property": "band gap", "method": {"name": "HSE06, without phonons or spin–orbit coupling, but for the values that name the coupling", "program": "dft", "known_error": "In our tests on 27 semiconductors to which it gave under 1 eV, HSE06 missed the measured gap by 0.2 eV on average."}, "notes": ["HSE06's band edges were sought on its k-mesh, at points where the ground state's bands lie at or near their edges, and where its own levels pointed to a narrower gap. So a place that symmetry doesn't fix is usually taken from those bands, and is only rough.", "The change that spin–orbit coupling makes to the gap is from HSE06 made self-consistent with it.", "In our tests on 16 gaps under 4 eV, HSE06 with the coupling was 0.2 eV narrower than measured on average, and it can be 1 eV narrower in an ionic crystal.", "Coordinates of k are in the reciprocal axes of the conventional cell.", "The remaining notes are on the crystal's structure and ground state.", "The ground state's two gaps alone don't show whether spin–orbit coupling has inverted the bands."], "values": {"band_gap_eV": 0.71, "gap_type": "indirect", "valence_top_at": "zone-boundary point k = (0, 0.5, 0.5)", "conduction_bottom_at": "near k = (0, 0.4, −0.1)", "least_direct_gap_eV": 0.75, "least_direct_gap_at": "near k = (0, 0.4, −0.1)", "band_gap_with_spin_orbit_eV": 0.61, "gap_type_with_spin_orbit": "indirect, but nearly direct", "least_direct_gap_with_spin_orbit_eV": 0.64}, "structure": {"cell": {"a": 3.859, "b": 6.475, "c": 7.579, "alpha": 78.45, "beta": 77.23, "gamma": 89.78}, "sites": [["Ge", "1a", 0, 0, 0], ["Ge", "1a", 0.1815, 0.5385, 0.7189], ["Te", "1a", 0.0991, 0.9441, 0.6614], ["Te", "1a", 0.4134, 0.8053, 0.1977], ["Se", "1a", 0.0352, 0.3591, 0.0304], ["Se", "1a", 0.7622, 0.4308, 0.5564]], "relaxed_in": "r²SCAN+rVV10", "starting_structure": "a calculated one from the Alexandria database"}, "ground_state": {"method": "r²SCAN+rVV10", "program": "dft", "energy_above_hull_meV_per_atom": 65, "band_gap_eV": 0.34, "band_gap_with_spin_orbit_eV": 0.27, "magnetic_order": "none"}, "run_times": {"this_property": ["HSE06 single point with band energies, 3 runs (6 atoms): from 18 s (40 k-points, bands at 6 k-points) to 30 s (84 k-points, bands at 8 k-points) on 16 vCPUs (AMD EPYC), summing to 70 s.", "HSE06+SOC single point with band energies, 3 runs (6 atoms, 54 k-points): from 3.1 min (bands at 4 k-points) to 5.1 min (bands at 15 k-points) on 16 vCPUs (AMD EPYC), summing to 12 min.", "Together these used 3.6 vCPU-hours."]}}